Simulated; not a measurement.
{"formula": "SrCa2", "space_group": "I4/mmm", "property": "a calculation that gave no result", "of": {"calculation": "magnetocrystalline anisotropy", "settings": {"functional": "r2SCAN", "self-consistent": false}}, "method": {"name": "magnetocrystalline anisotropy, for the crystal as relaxed in r²SCAN", "program": "dft"}, "caution": "The crystal's structure or ground state is in some doubt; see the notes after the results.", "structure": {"cell": {"a": 4.075, "c": 17.132}, "sites": [["Sr", "2a", 0, 0, 0], ["Ca", "4e", 0, 0, 0.3277]], "relaxed_in": "r²SCAN", "starting_structure": "a calculated one from the Alexandria database"}, "ground_state": {"method": "r²SCAN", "program": "dft", "energy_above_hull_meV_per_atom": 22, "magnetic_order": "ferromagnetic", "kind_of_order_is_decided_in_this_method": false}, "notes_on_the_results": {"notes": ["The anisotropy is not settled, since the spins' response to spin–orbit coupling could not be solved.", "The remaining notes are on the crystal's structure and ground state.", "The magnetic order is undecided, since the lowest states are too close to rank with confidence. DFT often gives a metal weak moments that the real one lacks, so this one's may not be real."]}, "run_times": {"this_calculation": ["r²SCAN single point with force-theorem magnetic anisotropy, stopped by an error (3 atoms, 243 k-points, spin-polarised): 12 s on 16 vCPUs (AMD EPYC)."]}}